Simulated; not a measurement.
{"formula": "Y5Zr", "space_group": "Amm2", "property": "a calculation that gave no result", "of": {"calculation": "a calculation of field gradients", "settings": {"element": "Zr", "spin_orbit": false}}, "method": {"name": "a calculation of field gradients, for the crystal as relaxed in r²SCAN", "program": "dft"}, "caution": "The crystal's structure or ground state is in some doubt; see the notes after the results.", "structure": {"cell": {"a": 5.675, "b": 3.572, "c": 18.592}, "sites": [["Y", "2a", 0, 0, 0], ["Y", "2a", 0, 0, 0.3286], ["Y", "2a", 0, 0, 0.6592], ["Y", "2b", 0.5, 0, 0.213], ["Y", "2b", 0.5, 0, 0.8914], ["Zr", "2b", 0.5, 0, 0.5518]], "relaxed_in": "r²SCAN", "starting_structure": "a calculated one from the Alexandria database"}, "ground_state": {"method": "r²SCAN", "program": "dft", "energy_above_hull_meV_per_atom": 85, "magnetic_order": "ferromagnetic", "kind_of_order_is_decided_in_this_method": false}, "notes_on_the_results": {"notes": ["The electrons settled in another state when they were calculated again.", "The remaining notes are on the crystal's structure and ground state.", "Another structure of this formula, one from Alexandria in space group Cm, lies 12 meV per atom below the crystal.", "The magnetic order is undecided, since the lowest states are too close to rank with confidence. DFT often gives a metal weak moments that the real one lacks, so this one's may not be real."]}, "run_times": {"this_calculation": ["r²SCAN single point with electric field gradients, 2 runs (6 atoms, 1,080 k-points, spin-polarised): 4.3 to 5.3 min each on 16 vCPUs (Intel Xeon)."]}}